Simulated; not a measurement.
{"formula": "CaAg2S2", "space_group": "P-3m1", "property": "Seebeck coefficient against doping and temperature", "of": {"carriers": "holes"}, "method": {"name": "Boltzmann equation at a constant relaxation time, on HSE06's bands with spin–orbit coupling, as our own script fitted them to its levels and r²SCAN's", "program": "The DFT code and BoltzTraP2 26.3.1", "known_error": "In our only tests with gaps over 1 eV in r²SCAN, on three oxides and TiCoSb, whose gaps reach 2.2 eV, it fell short of all 14 measured coefficients, typically by a third."}, "notes": ["BoltzTraP2 interpolated the bands from 129 k-points that symmetry leaves distinct, and misses further points near the edges by about 3 meV.", "Each mass is that of one parabolic band with as many holes and the same conductivity or Seebeck coefficient.", "The values without an axis are for grains of all orientations side by side.", "While one sign of carrier conducts, the coefficient depends on how the relaxation time changes with energy, and not on its length. The second set of values has scattering in proportion to the density of states, which in doped crystals missed measurements by more, nearly always falling short, and sometimes had the wrong sign.", "Doping only moves the Fermi level in the static crystal's bands, which is crude at 10²¹ per cm³. Phonon drag and polarons are left out, and whether the crystal can be so doped or so heated isn't calculated.", "The remaining notes are on the crystal's structure and ground state.", "r²SCAN puts Cu's and Ag's filled d levels too high, so such a compound's gap is typically 0.6 to 1.1 eV too narrow, and can close."], "caution": "Some of these results are doubtful; see the notes after them.", "structure": {"cell": {"a": 4.175, "c": 6.862}, "sites": [["Ag", "2d", "1/3", "2/3", 0.3811], ["Ca", "1a", 0, 0, 0], ["S", "2d", "1/3", "2/3", 0.7755]], "relaxed_in": "r²SCAN", "starting_structure": "a calculated one, made by putting other elements into a structure from the Materials Project or the Crystallography Open Database and relaxing it with the learned potential PET-OMat"}, "values": {"net_doping_per_cm3": [1e+18, 1e+19, 1e+20, 1e+21], "seebeck_coefficient_microvolt_per_K": {"300 K": [608, 410, 218, 72], "600 K": [699, 501, 306, 132], "900 K": [754, 556, 359, 174]}, "seebeck_coefficient_with_scattering_by_density_of_states_microvolt_per_K": {"300 K": [569, 371, 182, 49], "600 K": [658, 459, 265, 95], "900 K": [708, 509, 313, 130]}, "seebeck_coefficient_by_axis_microvolt_per_K": {"a": {"300 K": [611, 413, 222, 82], "600 K": [711, 513, 318, 145], "900 K": [768, 570, 373, 186]}, "c": {"300 K": [605, 407, 214, 62], "600 K": [687, 489, 293, 116], "900 K": [738, 540, 343, 158]}}, "conductivity_over_relaxation_time_1e18_per_ohm_m_s": {"300 K": [0.031, 0.31, 3.0, 24], "600 K": [0.027, 0.26, 2.6, 24], "900 K": [0.024, 0.24, 2.4, 23]}, "conductivity_over_relaxation_time_by_axis_1e18_per_ohm_m_s": {"a": {"300 K": [0.022, 0.22, 2.1, 19], "600 K": [0.02, 0.2, 2.0, 20], "900 K": [0.02, 0.2, 2.0, 20]}, "c": {"300 K": [0.049, 0.49, 4.6, 35], "600 K": [0.039, 0.39, 3.8, 32], "900 K": [0.034, 0.34, 3.3, 30]}}, "fermi_level_below_the_valence_band_top_eV": {"300 K": [-0.13, -0.07, 0.0, 0.12], "600 K": [-0.31, -0.19, -0.06, 0.1], "900 K": [-0.5, -0.32, -0.14, 0.08]}, "conductivity_mass_in_electron_masses": {"300 K": [0.9, 0.91, 0.95, 1.2], "600 K": [1.1, 1.1, 1.1, 1.2], "900 K": [1.2, 1.2, 1.2, 1.2]}, "seebeck_mass_in_electron_masses": {"300 K": [2.4, 2.4, 2.4, 2.5], "600 K": [2.5, 2.5, 2.5, 2.6], "900 K": [2.5, 2.5, 2.5, 2.6]}, "highest_power_factor_over_relaxation_time_1e10_W_per_m_K2_s": {"300 K": 16, "600 K": 42, "900 K": 70}, "doping_at_that_power_factor_per_cm3": {"300 K": 3e+20, "600 K": 1e+21, "900 K": 1e+21}, "seebeck_coefficient_at_that_power_factor_microvolt_per_K": {"300 K": 149, "600 K": 132, "900 K": 174}, "gap_of_these_bands_eV": 1.84}, "ground_state": {"method": "r²SCAN", "program": "dft", "energy_above_hull_meV_per_atom": 21, "magnetic_order": "none"}, "notes_on_the_results": {"notes": ["The bands are r²SCAN's, corrected by a fit to HSE06's own levels at 51 k-points. Near the edges the fit misses a point that is left out of it by about 5 meV, on average.", "The bands have a gap of 1.84 eV, against a gap of 1.27 eV in r²SCAN with spin–orbit coupling.", "Within 0.3 eV of their top, the valence bands have maxima at a point near k = (0.08, 0.06, 0) (one valley), at Γ (one valley, 0.01 eV lower) and at Γ (one valley, 0.03 eV lower). Here k is in the reciprocal axes of the conventional cell. Valleys with a barrier of under 15 meV between them count as one.", "The highest power factor is sought among the dopings of 10¹⁷ to 10²¹ per cm³ that give the coefficient the carriers' own sign, and leave the Fermi level within 0.5 eV of the gap. At 600 and 900 K it is still rising at one of those limits."]}, "run_times": {"this_property": ["r²SCAN+SOC single point with band energies, 2 runs (5 atoms, 144 k-points): 11 s (bands at 56 k-points) and 17 s (bands at 73 k-points) on 16 vCPUs (Intel Xeon).", "r²SCAN+SOC single point with band energies, 4 runs (5 atoms, 144 k-points): from 12 s (bands at 12 k-points) to 22 s (bands at 18 k-points) on 4 vCPUs (Intel Xeon), summing to 73 s.", "Gaussian-process model of a hybrid's correction to the bands, 3 runs: 1 s each on 4 vCPUs (Intel Xeon), summing to 3 s.", "HSE06+SOC single point with band energies, 2 runs (5 atoms, 75 k-points, light settings): 51 s (bands at 22 k-points) and 93 s (bands at 17 k-points) on 16 vCPUs (Intel Xeon).", "BoltzTraP2, band interpolation and Boltzmann transport (5 atoms, 6 bands, 129 irreducible k-points): 5 s on 4 vCPUs (Intel Xeon).", "BoltzTraP2, band interpolation and search for valleys (5 atoms, 6 bands, 129 irreducible k-points): 3 s on 4 vCPUs (Intel Xeon).", "Together these used 51 vCPU-minutes."]}}